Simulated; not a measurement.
{"material": "amorphous Zn₅₅Ga₂₈Zr₁₇ oxide", "nominal_atomic_percent": {"Ga": 12.12, "O": 56.71, "Zn": 23.81, "Zr": 7.36}, "how_its_cells_were_made": "The learned potential PET-MAD-S 1.6 cooled 6 melts of about 99 atoms (starting temperature 3000 to 3200 K) at 66 to 71 K/ps, with its pressure corrected to DFT's, to 45% of their starting temperature, and then to 300 K in a few ps. VASP, in r²SCAN+rVV10 without spin, then relaxed each glass's atoms and volume at 0 K. Springs kept the hot anions from pairing. So fast a quench leaves more disorder than a real glass has, and the composition may really crystallise or unmix.", "cells": 6, "density": {"method": "The volume that VASP's r²SCAN+rVV10 gave after the learned potential's quench.", "known_error": "It was 4% from the measured density (root mean square) in 45 oxide glasses and dense films.", "g_per_cm3": 5.43}, "thermal_conductivity": {"method": "Calculated by the harmonic theory of Allen and Feldman, in r²SCAN+rVV10 without spin, by our plane-wave PAW DFT code. That relaxed each cell's atoms again at its volume, to 0.003 eV/Å, and found its force constants by perturbation theory, at 500 eV and Γ. They were interpolated to 4×4×4 wavevectors, with the long-ranged forces of the Born charges. A mode's diffusivity sums its couplings to the others by the heat flux, and we gave that sum's delta function a Gaussian's standard deviation of 0.96 to 1 meV, which is four spacings of the lower half of the modes. The modes have Bose–Einstein statistics, and the structure is frozen at every temperature. Anharmonicity, the long free paths of sound waves, any electrons' heat and a film's interfaces are left out.", "known_error": "It usually reads low, and it failed its check on films. For about 55 bulk oxide glasses at room temperature, it gave a median 0.8 of the measured value, and 0.65 to 1.1 for eight in ten. About a quarter of those were measured as diffusivities, which we multiplied by our own heat capacities. For 19 oxide and nitride films the median was 0.8 too, but that range was 0.5 to 1.6, and it predicted the changes between one laboratory's films no better than assuming none. In–Zn and In–Ga–Zn oxides read 0.45 to 0.75, and no oxide of Hf or Zr could be checked. Other temperatures are nearly unchecked, and the cold values can be much lower still, as Si₃N₄'s was at 100 K.", "numerical_tests": "In tests on three to fourteen oxide cells each, other k-points, a higher cutoff or HSE06 moved the value at 300 K by under 2%. Twice the atoms moved Al₂O₃'s by 2%, and SiO₂'s by −1 ± 8%. VASP's force constants, with our own sum, agreed within 3% in two cells.", "cautions": ["Some of these results are doubtful; see the notes after them."], "at_300_k_w_per_m_k": 0.843, "its_standard_error_over_the_cells": 0.01, "by_cell_at_300_k_w_per_m_k": {"1": 0.868, "2": 0.813, "3": 0.801, "4": 0.835, "5": 0.861, "6": 0.88}, "thermal_diffusivity_at_300_k_mm2_per_s": 0.318, "by_temperature_w_per_m_k": {"100 K": 0.474, "150 K": 0.624, "200 K": 0.725, "250 K": 0.795, "300 K": 0.843, "400 K": 0.902, "500 K": 0.934, "600 K": 0.953}, "notes_on_the_results": {"cautions": ["In cell 2, some interpolated modes away from Γ are imaginary, and are left out."]}}, "minimum_thermal_conductivity": {"method": "Cahill and Pohl's formula, for comparison, with the speeds of sound from Voigt's averages of VASP's r²SCAN+rVV10 elastic constants. For those a learned potential proposed how the ions follow a strain.", "known_error": "For about 75 oxides and nitrides, the value at 300 K was a median 1.0 times the measured one, and 0.7 to 1.6 for eight in ten. Such cells' Young's moduli average about a fifth under the measured ones, so the speeds are probably a tenth low.", "longitudinal_and_transverse_speeds_km_per_s": [5.08, 2.61], "at_300_k_w_per_m_k": 0.96, "at_high_temperature_w_per_m_k": 1.1}, "thermodynamics": {"method": "Our harmonic sums over the same r²SCAN+rVV10 modes of our DFT code, at constant volume.", "known_error": "They weren't checked against measurements. They leave out anharmonicity, expansion, the glass transition and the configurational entropy.", "heat_capacity_j_per_g_k": {"100 K": 0.219, "150 K": 0.318, "200 K": 0.393, "250 K": 0.448, "300 K": 0.488, "400 K": 0.538, "500 K": 0.566, "600 K": 0.583}, "vibrational_entropy_at_300_k_j_per_k_and_mole_of_atoms": 21.6, "zero_point_energy_mev_per_atom": 63.5}, "vibrations": {"method": "Our sums over the same harmonic r²SCAN+rVV10 modes and Allen–Feldman diffusivities of our DFT code, with the cells pooled. A participation ratio is 1 where all atoms share a mode's energy equally.", "known_error": "They weren't checked against measurements. In four cells of various glasses, VASP's wavenumbers agreed within about 5 cm⁻¹ (root mean square). So small a cell describes the lowest band poorly, and overstates a localised mode's participation ratio.", "columns": ["per cent of the modes", "their mean diffusivity in mm²/s", "per cent of the conductivity at 300 K", "their mean participation ratio at Γ", "per cent of the infrared intensity at Γ, by the Born charges of every cell"], "by_wavenumber_per_cm": {"0 to 50": [1.6, 0.905, 5.9, 0.19, 0.2], "50 to 100": [9.1, 0.442, 15.9, 0.3, 1.0], "100 to 150": [12.3, 0.403, 19.4, 0.35, 2.1], "150 to 200": [10.0, 0.395, 15.1, 0.4, 3.8], "200 to 250": [8.6, 0.337, 10.6, 0.41, 4.9], "250 to 300": [8.1, 0.262, 7.4, 0.4, 6.7], "300 to 350": [6.8, 0.205, 4.6, 0.35, 11.0], "350 to 400": [5.8, 0.205, 3.7, 0.27, 12.3], "400 to 450": [5.6, 0.205, 3.3, 0.24, 15.5], "450 to 500": [5.9, 0.227, 3.6, 0.25, 11.1], "500 to 550": [5.6, 0.24, 3.3, 0.24, 10.2], "550 to 600": [5.8, 0.22, 2.8, 0.23, 7.3], "600 to 650": [5.4, 0.194, 2.1, 0.2, 6.4], "650 to 700": [4.2, 0.191, 1.4, 0.15, 3.6], "700 to 750": [3.2, 0.126, 0.6, 0.11, 2.5], "750 to 800": [1.7, 0.07, 0.2, 0.06, 1.1], "800 to 850": [0.4, 0.019, 0.0, 0.04, 0.3]}}, "dielectric_response": {"method": "Perturbation theory in r²SCAN+rVV10 by our DFT code, on a shifted 2×2×2 mesh, with the ions' part from the harmonic modes at Γ. One soft mode can dominate that part in a cell, so these are medians over every cell.", "known_error": "These weren't themselves checked against measurements. In 356 oxide cells both constants were a median 2% above those of a method in VASP, whose static constant erred by about 25% against measured oxides. That one was 1.6 to 1.8 times too high for five of nine films with much La or Zr, and only 0.4 to 0.6 of the four highest measured constants, those of Nb₂O₅, SrTa₂O₆, LaLuO₃ and a bismuth borate.", "electronic_dielectric_constant": 4.05, "static_dielectric_constant": 14.8, "mean_born_charges_e": {"Ga": 2.93, "O": -2.16, "Zn": 2.15, "Zr": 4.89}}, "run_times": ["r²SCAN+rVV10 relaxation, perturbation theory with a field and Allen–Feldman sums in our DFT code, 6 runs (97 to 102 atoms): 564 to 707 s each on 16 vCPUs (AMD EPYC)."]}